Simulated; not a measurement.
{"formula": "ErFe4Ge2", "space_group": "P4_2/mnm", "property": "magnetic ground state among collinear orders", "method": {"name": "r²SCAN", "program": "our DFT code", "known_error": "On metals of V to Ni other than oxides and halides in our tests, it told rightly whether a magnet has a net moment or is an antiferromagnet in 82 of 96, made strong magnets' net moments 14% too large on average, and gave moments to 13 of 22 that have no magnetic order. Its competing phases and elements may have used any of our builds. Put on one zero, their energies agreed within 0.13 meV per atom in nine of ten, but about one magnetic run in fifty ended in another state."}, "notes": ["The moments are spins alone, and a site's is that within a sphere whose radius is about 0.4 of its atom's shortest bond.", "Moments that are too large can reverse the polarisation's sign, as they do in iron.", "Er is calculated as trivalent, with its 4f electrons held in the core, so their moment and levels are left out. Its PAW file is pslibrary's, regenerated with an added f projector that was set by agreement with VASP.", "r²SCAN puts the magnetic metals Cr, Fe and Co too low in energy beside many of their compounds, so one that has been made can seem unstable, most of all where that element is among its competing phases.", "In our tests r²SCAN made most magnetic metals' net moments too large, a few by over half. A weak moment can be several times too large, and even a large one may not be real."], "caution": "Some of these results are doubtful; see the notes after them.", "structure": {"cell": {"a": 7.687, "c": 3.549}, "sites": [["Er", "2a", 0, 0, 0], ["Fe", "8i", 0.1524, 0.578, 0], ["Ge", "4f", 0.2839, 0.2839, 0]], "relaxed_in": "r²SCAN", "starting_structure": "a calculated one from the Materials Project"}, "values": {"magnetic_order_without_4f_moments": "ferromagnetic", "kind_of_order_is_decided_in_this_method": true, "net_moment_without_4f_moments_μB_per_formula_unit": 9.83, "magnetisation_without_4f_moments_T": 1.09, "site_moments_without_4f_moments_μB": {"Er": -0.14, "Fe": 2.67, "Ge": -0.07}, "spin_polarisation_at_fermi_level_percent_without_4f_moments": -33, "list_of_orders": [{"order": "parallel spins", "energy_meV_per_magnetic_atom": 0}, {"order": "spins opposed in none of the Fe–Fe pairs at 2.57 Å, half at 2.93 Å and half at 4.63 Å", "energy_meV_per_magnetic_atom": 43}, {"order": "spins opposed in none of the Fe–Fe pairs at 2.57 Å, all at 2.93 Å and all at 4.63 Å", "energy_meV_per_magnetic_atom": 60}, {"order": "spins opposed in half of the Fe–Fe pairs at 2.57 Å, none at 2.93 Å and none at 4.63 Å", "energy_meV_per_magnetic_atom": 111}, {"order": "spins opposed in all of the Fe–Fe pairs at 2.57 Å, none at 2.93 Å and none at 4.63 Å", "energy_meV_per_magnetic_atom": 286}]}, "measured": ["The measured magnetic order is antiferromagnetic, with an orthorhombic distortion of the tetragonal lattice, at 1.5 K, by neutron diffraction, on a polycrystal (Schobinger-Papamantellos et al., Journal of Magnetism and Magnetic Materials, 1999). The calculation holds the 4f electrons of Er in the core, and so leaves out their moments.", "A real order can be non-collinear, or repeat over a longer distance than any of the few arrangements that are calculated."], "ground_state": {"method": "r²SCAN", "program": "our DFT code", "energy_above_hull_meV_per_atom": 63}, "notes_on_the_results": {"notes": ["By their coarse meshes of k-points, the list's energies can be several meV off.", "The polarisation is averaged over about 0.1 eV, and is negative since it favours the minority spin.", "Another structure of this formula, one from the Materials Project in space group Pnnm, lies 29 meV per atom below the crystal.", "This is the lowest state found from 24 collinear starts. The list's distances and energies, per Fe, are from rougher runs with fewer k-points, on the structure relaxed from parallel spins. With the two compared states relaxed and with the full k-points, the best other state of this shape lies 39 meV per Fe higher. One opposed order ends in a cell of another shape, which differs from this one by a strain of up to 11%, and lies 22 meV per Fe above this state. That isn't a coupling of the spins. The list leaves out further states, from +117 up."]}}